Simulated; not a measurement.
{"formula": "Nb6Mo5Pd", "space_group": "Immm", "property": "relaxed structure and formation energy", "method": {"name": "r²SCAN", "program": "dft", "known_error": "On alloys and other crystals with few anions or none in our tests, it missed measured formation enthalpies by 0.05 eV per atom and volumes by 1.5% on average. Its competing phases and elements may have used any of our builds. Put on one zero, their energies agreed within 0.13 meV per atom in nine of ten, but about one magnetic run in fifty ended in another state."}, "notes": ["A learned potential took the relaxation's first steps, and DFT finished it. No distortion of lower symmetry was looked for, except any that an order of spins or orbitals brings, so the crystal may be unstable against one.", "The hull is built from a list of measured and predicted phases of these elements, in the same method. Most of those were relaxed by a learned potential and then loosely by DFT, which in a few left the potential's cell as it was.", "In our tests the cohesive energies of 22 transition metals missed by 0.4 eV per atom on average, and a compound carries its elements' errors in proportion.", "The states at the Fermi level are averaged over about 0.1 eV.", "A label such as Nb1 counts that element's sites, in the structure's order.", "The formation energy is relative to bcc Nb, bcc Mo and fcc Pd (ferromagnetic in r²SCAN, unlike the real metal; the moments lower that metal by about 10 meV per Pd atom).", "Our list of phases has no other structure of this formula, so none was compared."], "values": {"formation_energy_eV_per_atom": -0.144, "energy_above_hull_meV_per_atom": 22, "cohesive_energy_eV_per_atom": 6.05, "band_gap_eV": 0.0, "states_at_fermi_level_per_eV_per_atom": 0.5, "unenhanced_sommerfeld_coefficient_mJ_per_K2_per_mol_of_atoms": 1.19, "density_g_per_cm3": 9.5, "volume_Å3_per_atom": 16.65, "magnetic_order": "none", "dimensions_of_bonding": 3, "is_polar": false, "nearest_neighbours_Å": {"Nb–Mo": 2.76, "Nb–Pd": 2.82}, "neighbours": {"Nb1": "6 Mo (4 at 2.76 and 2 at 2.78 Å), 2 Pd at 2.82 Å and 6 Nb (1 at 3.10, 4 at 3.24 and 1 at 3.33 Å)", "Nb2": "7 Mo at 2.76 to 2.80 Å, 1 Pd at 2.83 Å and 6 Nb (3 at 3.17, 2 at 3.24 and 1 at 3.27 Å)", "Mo1": "8 Nb (4 at 2.76 and 4 at 2.80 Å), 2 Pd at 3.22 Å and 4 Mo at 3.22 Å", "Mo2": "8 Nb (4 at 2.76 and 4 at 2.77 Å) and 6 Mo (4 at 3.22 and 2 at 3.24 Å)", "Mo3": "8 Nb (4 at 2.78 and 4 at 2.80 Å), 2 Pd at 3.18 Å and 4 Mo (2 at 3.22 and 2 at 3.24 Å)", "Pd": "8 Nb (4 at 2.82 and 4 at 2.83 Å) and 6 Mo (4 at 3.18 and 2 at 3.22 Å)"}, "lowest_mixture_of_other_formulas": [{"formula": "NbMo", "space_group": "Pm-3m", "share_of_atoms": 0.5, "formation_energy_eV_per_atom": -0.13, "structure_is_from": "OQMD"}, {"formula": "Nb5Mo4", "space_group": "P-3m1", "share_of_atoms": 0.375, "formation_energy_eV_per_atom": -0.125, "structure_is_by_analogy": true}, {"formula": "NbPd2", "space_group": "Immm", "share_of_atoms": 0.125, "formation_energy_eV_per_atom": -0.436, "structure_is_from": "the Materials Project"}], "energy_above_that_mixture_meV_per_atom": 22}, "structure": {"cell": {"a": 4.554, "b": 6.437, "c": 13.632}, "sites": [["Nb", "4g", 0, 0.2411, 0], ["Nb", "8l", 0, 0.2539, 0.3307], ["Mo", "2b", 0, 0.5, 0.5], ["Mo", "4i", 0, 0, 0.1672], ["Mo", "4j", 0.5, 0, 0.3368], ["Pd", "2c", 0.5, 0.5, 0]], "relaxed_in": "r²SCAN", "before_relaxation": {"source": "a calculated one from the Alexandria database", "space_group": "Immm", "cell": {"a": 4.582, "b": 6.465, "c": 13.711}, "sites": [["Nb", "4g", 0, 0.241, 0], ["Nb", "8l", 0, 0.254, 0.3307], ["Mo", "2b", 0, 0.5, 0.5], ["Mo", "4i", 0, 0, 0.1673], ["Mo", "4j", 0.5, 0, 0.3366], ["Pd", "2c", 0.5, 0.5, 0]]}}, "notes_on_the_results": {"notes": ["The relaxed crystal is itself among the listed phases, one from Alexandria.", "No lower state came from starting with parallel spins."]}, "run_times": {"relaxation_and_ground_state": ["The learned potential PET-MAD, first guess at the structure, which DFT may not use (12 atoms): 18 s on 4 vCPUs (Intel Xeon).", "r²SCAN single point, 4 runs (12 atoms): from 13 s (160 k-points, light settings) to 28 s (160 k-points, spin-polarised, light settings) on 4 vCPUs (AMD EPYC), summing to 79 s.", "r²SCAN single point (12 atoms, 480 k-points): 11 s on 16 vCPUs (AMD EPYC).", "r²SCAN relaxation, 2 runs (12 atoms): 10 s (192 k-points, 5 steps) and 17 s (480 k-points, 4 steps) on 16 vCPUs (AMD EPYC).", "r²SCAN single point with band energies (12 atoms, 240 k-points, bands at 193 k-points): 16 s on 16 vCPUs (AMD EPYC).", "Together these used 21 vCPU-minutes."]}}